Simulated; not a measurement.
{"formula": "LaY3Ga4", "space_group": "P4/mmm", "property": "plasma frequency and Fermi velocity", "method": {"name": "r²SCAN", "program": "The DFT code and BoltzTraP2 26.3.1", "known_error": "In our tests on 28 metals, its plasma frequencies missed the measured ones by 13% in the median and were mostly too high, most of all in the magnets Fe and FeSn, at 1.7 and 2.6 times the measured."}, "notes": ["BoltzTraP2 interpolated the bands from 686 irreducible k-points. The sums over the Fermi surface are at 300 K, without spin–orbit coupling. The plasma frequency is Drude's, unscreened. All electrons are taken to have one mean free path λ, which isn't calculated. Correlations that make electrons heavier are left out."], "structure": {"cell": {"a": 5.126, "c": 7.228}, "sites": [["La", "1a", 0, 0, 0], ["Y", "1b", 0, 0, 0.5], ["Y", "1c", 0.5, 0.5, 0], ["Y", "1d", 0.5, 0.5, 0.5], ["Ga", "4i", 0, 0.5, 0.2625]], "relaxed_in": "r²SCAN", "starting_structure": "a calculated one from the Alexandria database"}, "values": {"plasma_frequency_eV": 4.03, "rms_fermi_velocity_1e5_m_per_s": 5.85, "resistivity_times_mean_free_path_1e-16_ohm_m2": 19.5, "lowest_plasma_frequency_eV": 3.73, "highest_plasma_frequency_eV": 4.18, "resistivity_times_mean_free_path_along_best_axis_1e-16_ohm_m2": 18.8, "resistivity_times_mean_free_path_along_worst_axis_1e-16_ohm_m2": 20.8}, "ground_state": {"method": "r²SCAN", "program": "dft", "energy_above_hull_meV_per_atom": 115, "magnetic_order": "none"}, "notes_on_the_results": {"notes": ["The plasma frequency is 4.18 eV in the ab plane and 3.73 along c, with a root mean square of 4.03. On their own k-mesh, these sums have 0.43 states per eV and atom at the Fermi level.", "The resistivity times λ is 18.8 × 10⁻¹⁶ Ω m² in the ab plane and 20.8 along c, with a harmonic mean of 19.5."]}, "run_times": {"this_property": ["r²SCAN single point with band energies, 2 runs (8 atoms, 256 k-points): 16 s (bands at 50 k-points) and 17 s (bands at 120 k-points) on 4 vCPUs (AMD EPYC).", "r²SCAN single point with band energies, 5 runs (8 atoms, 256 k-points): from 9 s (bands at 275 k-points) to 15 s (bands at 686 k-points) on 16 vCPUs (AMD EPYC), summing to 58 s.", "BoltzTraP2, band interpolation and Boltzmann transport, 4 runs (8 atoms, 5 bands): from 4 s (50 irreducible k-points) to 7 s (686 irreducible k-points) on 4 vCPUs (AMD EPYC), summing to 22 s.", "Together these used 19 vCPU-minutes."]}}